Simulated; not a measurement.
{"formula": "Ni3Te4", "space_group": "Fd-3m", "property": "magnetic moments under pressure", "method": {"name": "r²SCAN, from cells of slightly less and more volume with the shape and atoms relaxed, at 0 K", "program": "dft", "known_error": "In our tests of r²SCAN on three strongly magnetic metals, the net moment's fall with pressure was within 12% of the measured one in two of them, but three times too small in YFe₂, and in 29 crystals whose d ln m/d ln V was 1 or more, another meta-GGA found no magnetic order in half, and typically differed by a factor of two in the rest."}, "notes": ["The values leave out spin–orbit coupling."], "caution": "The crystal's structure or ground state is in some doubt; see the notes after the results.", "structure": {"origin_choice": 2, "cell": {"a": 10.664}, "sites": [["Ni", "8a", 0.125, 0.125, 0.125], ["Ni", "16d", 0.5, 0.5, 0.5], ["Te", "32e", 0.2582, 0.2582, 0.2582]], "relaxed_in": "r²SCAN", "starting_structure": "a calculated one from the Open Quantum Materials Database"}, "values": {"log_moment_slope_with_log_volume": 16.6, "hydrostatic_bulk_modulus_GPa": 81.6}, "ground_state": {"method": "r²SCAN", "program": "dft", "energy_above_hull_meV_per_atom": 0, "magnetic_order": "ferromagnetic", "kind_of_order_is_decided_in_this_method": false}, "notes_on_the_results": {"notes": ["With 2% less and more volume (steps of 0.02 in ln V), and the shape and atoms relaxed, in the same magnetic order, the pressure changes by +1.72 and −1.54 GPa, which is a bulk modulus of 81.6 GPa.", "The integral of the spin density's size, which is 0.07 μB per atom, changes by −33.92% when squeezed and by +32.32% when stretched, so d ln m/d ln V is 16.56. The net moment changes by −0.107 and +0.061 μB per formula unit.", "The remaining notes are on the crystal's structure and ground state.", "The magnetic order is undecided, since the lowest states are too close to rank with confidence. DFT often gives a metal weak moments that the real one lacks, so this one's may not be real."]}, "run_times": {"this_property": ["r²SCAN relaxation in a fixed cell, 3 runs (14 atoms, 7×7×7 k-mesh, spin-polarised, 2 steps): 19 to 20 s each on 16 vCPUs (AMD EPYC), summing to 58 s."]}}